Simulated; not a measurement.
{"formula": "SrCa2Si3O9", "space_group": "P-1", "property": "spin–orbit splittings at the band edges", "method": {"name": "r²SCAN with spin–orbit coupling", "program": "dft", "known_error": "In our tests on 11 semiconductors with no atom heavier than tellurium, r²SCAN's split-off energies were typically 5% under the measured ones (in Carrier and Wei, arXiv:cond-mat/0403409), while its gaps are usually too narrow, and its spin splittings have had only one test against measurement (Sakano et al., arXiv:1205.3005)."}, "notes": ["The bands, and so the gap, were made self-consistent with spin–orbit coupling, with no atom moved.", "The crystal has an inversion, which with time reversal keeps every level twofold, so no band's spins are split.", "The remaining notes are on the crystal's structure and ground state.", "The gap in r²SCAN is typically 20 to 30% too narrow, by our tests."], "values": {"r²SCAN_gap_without_the_coupling_eV": 5.43, "r²SCAN_gap_with_the_coupling_eV": 5.43, "valence_top_at": "Γ", "conduction_bottom_at": "Γ", "valence_spin_splitting_meV": 0, "valence_spin_splitting_coefficient_α_eV_Å": 0, "conduction_spin_splitting_meV": 0, "conduction_spin_splitting_coefficient_α_eV_Å": 0}, "structure": {"cell": {"a": 6.666, "b": 6.673, "c": 9.422, "alpha": 83.03, "beta": 70.14, "gamma": 77.1}, "sites": [["Sr", "2i", 0.1993, 0.0722, 0.1471], ["Ca", "2i", 0.2593, 0.7313, 0.5048], ["Ca", "2i", 0.4387, 0.5647, 0.8302], ["Si", "2i", 0.0159, 0.5566, 0.1963], ["Si", "2i", 0.2185, 0.2298, 0.5177], ["Si", "2i", 0.3457, 0.0959, 0.786], ["O", "2i", 0.007, 0.6428, 0.3583], ["O", "2i", 0.103, 0.2322, 0.8823], ["O", "2i", 0.1262, 0.6205, 0.7648], ["O", "2i", 0.142, 0.1235, 0.4086], ["O", "2i", 0.2592, 0.4767, 0.0918], ["O", "2i", 0.3049, 0.0412, 0.6322], ["O", "2i", 0.3952, 0.8999, 0.8927], ["O", "2i", 0.3944, 0.3729, 0.4435], ["O", "2i", 0.4697, 0.7695, 0.2521]], "relaxed_in": "r²SCAN", "starting_structure": "a guess, made by putting other elements into another crystal's structure, and relaxing or resizing it with learned potentials"}, "ground_state": {"method": "r²SCAN", "program": "dft", "energy_above_hull_meV_per_atom": 2, "magnetic_order": "none"}, "notes_on_the_results": {"notes": ["Without the coupling, neither edge is a threefold level that lies clear of the other bands, so no split-off energy is given."]}, "run_times": {"this_property": ["r²SCAN+SOC single point with band energies (30 atoms, 32 k-points, with a search for the band edges over many further k-points): 33 s on 16 vCPUs (AMD EPYC)."]}}